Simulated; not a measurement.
{"formula": "AgRuTeO6", "space_group": "P-31c", "property": "lattice thermal conductivity", "of": {"temperature_K": 600}, "method": {"name": "the phonons' Boltzmann equation with three-phonon, four-phonon and isotope scattering but none by spins, and wave-like tunnelling between branches, on forces from r²SCAN", "program": "The DFT code, phono3py 4.13 and FourPhonon 1.3, with our own scripts for the force constants", "known_error": "In our test of r²SCAN near 300 K on 44 crystals that are bonded in three dimensions, it lay typically 13% above single crystals' measured values and 50% above polycrystals', and one in ten was off by a factor of 2. None of those was a metal or a magnet, or held hydrogen."}, "notes": ["The crystal is taken as perfectly ordered, and any mixing of its elements on one kind of site, as in a solid solution, would usually lower the conductivity, and greatly if their masses differ widely.", "The conductivity is a mean over directions, for the perfect lattice as it is at 0 K, whether or not that survives to this temperature.", "The force constants were fitted to the forces in 40 randomly displaced supercells, without the long-range forces of Born charges, for which the crystal's gap in r²SCAN is too narrow.", "The strongest bonds set the cubic forces' share, which says little of a loosely held atom.", "The carriers' medians are weighted by the heat that each mode carries, and that of the free path needn't be the product of the other two. These medians follow whichever modes still carry the heat, so more scattering can raise them.", "The carriers' speed along a direction is only its part that way, and the figures that name no direction are of the mean.", "Branches are counted from the lowest at each wavevector.", "The phonons' mesh has 405 wavevectors, and a listed mode's share of the heat is that of all its equivalent wavevectors together. The modes nearest Γ also stand for the longer waves that the mesh misses, so their shares, and those of the lowest frequencies, depend on the mesh. The four-phonon rates are sampled at random, so the lifetime and share of a mode that is scattered mostly that way can be far off.", "Tunnelling between branches is in the conductivity, and is left out of the shares of the heat and of the medians.", "The heat capacity and the diffusivity too are the vibrations' alone.", "Wavevectors q are in the reciprocal axes of the conventional cell.", "The values leave out spin–orbit coupling.", "The remaining notes are on the crystal's structure and ground state.", "The magnetic orders were compared without spin–orbit coupling, which is strong on Ru, and can change which is lowest.", "r²SCAN can choose the wrong magnetic order, or give one to a crystal that really has none."], "caution": "Some of these results are doubtful; see the notes after them.", "structure": {"cell": {"a": 5.192, "c": 10.003}, "sites": [["Ag", "2b", 0, 0, 0], ["Ru", "2c", "1/3", "2/3", 0.25], ["Te", "2d", "2/3", "1/3", 0.25], ["O", "12i", -0.0016, 0.372, 0.1432]], "relaxed_in": "r²SCAN", "starting_structure": "a calculated one from the Alexandria database"}, "values": {"conductivity_W_per_m_K": 2.8, "conductivity_by_axis_W_per_m_K": {"a": 3.8, "b": 3.8, "c": 0.91}, "isotopically_pure_conductivity_W_per_m_K": 2.9, "conductivity_in_100_nm_grains_W_per_m_K": 2.5, "conductivity_by_axis_within_one_100_nm_grain_W_per_m_K": {"a": 3.3, "b": 3.3, "c": 0.81}, "frequency_below_which_heat_is_carried_in_100_nm_grains_cm-1": {"50%": 65, "90%": 284}, "percent_of_heat_by_the_lowest_three_branches_in_100_nm_grains": 36, "lattice_thermal_diffusivity_mm2_per_s": 0.96, "isochoric_heat_capacity_MJ_per_m3_K": 2.95, "heat_carriers": {"median_free_path_nm": 10, "median_speed_km_per_s": 2.5, "median_lifetime_ps": 4.1, "percent_of_heat_capacity_that_carries_half_the_heat": 2.0}, "heat_carriers_along_the_best_direction": {"median_speed_km_per_s": 2.2, "median_lifetime_ps": 4.1, "percent_of_heat_capacity_that_carries_half_the_heat": 1.2}, "heat_carriers_along_the_worst_direction": {"median_speed_km_per_s": 1.2, "median_lifetime_ps": 4.8, "percent_of_heat_capacity_that_carries_half_the_heat": 0.61}, "frequency_below_which_heat_is_carried_cm-1": {"50%": 61, "90%": 272}, "percent_of_heat_by_frequency_cm-1": {"0 to 50": 32, "50 to 100": 38, "100 to 150": 9, "150 to 200": 7, "200 to 250": 2, "250 to 300": 7, "300 to 350": 2, "over 350": 4}, "percent_of_heat_by_branch": {"1": 10, "2": 19, "3": 8, "4": 23, "5": 5, "6": 3, "7 to 54": 32}, "modes_that_carry_the_most_heat": [{"branch": 4, "at": "q = (1/9, 0, 1/5)", "equivalent_wavevectors": 12, "frequency_cm-1": 52, "speed_km_per_s": 5.5, "lifetime_ps": 7.8, "percent_of_heat": 7.7}, {"branch": 4, "at": "q = (1/9, 0, 0)", "equivalent_wavevectors": 6, "frequency_cm-1": 50, "speed_km_per_s": 5.7, "lifetime_ps": 11, "percent_of_heat": 7.0}, {"branch": 2, "at": "q = (1/9, 0, 0)", "equivalent_wavevectors": 6, "frequency_cm-1": 24, "speed_km_per_s": 2.8, "lifetime_ps": 24, "percent_of_heat": 3.6}, {"branch": 5, "at": "q = (1/9, 0, 2/5)", "equivalent_wavevectors": 12, "frequency_cm-1": 58, "speed_km_per_s": 4.7, "lifetime_ps": 4.8, "percent_of_heat": 2.7}, {"branch": 2, "at": "q = (1/9, 0, 1/5)", "equivalent_wavevectors": 12, "frequency_cm-1": 26, "speed_km_per_s": 2.6, "lifetime_ps": 9.0, "percent_of_heat": 2.0}, {"branch": 2, "at": "q = (2/9, −1/9, 1/5)", "equivalent_wavevectors": 6, "frequency_cm-1": 43, "speed_km_per_s": 2.7, "lifetime_ps": 19, "percent_of_heat": 1.9}, {"branch": 2, "at": "q = (1/9, 1/9, 0)", "equivalent_wavevectors": 6, "frequency_cm-1": 42, "speed_km_per_s": 2.9, "lifetime_ps": 12, "percent_of_heat": 1.4}, {"branch": 3, "at": "q = (0, 0, 1/5)", "equivalent_wavevectors": 2, "frequency_cm-1": 22, "speed_km_per_s": 3.2, "lifetime_ps": 22, "percent_of_heat": 1.2}], "heat_capacity_weighted_anharmonic_linewidth_percent_of_frequency": 3.4, "cubic_forces_at_classical_thermal_displacements_percent_of_harmonic": 21, "four_phonon_percent_of_heat_carrying_phonons_scattering": 20, "tunnelling_percent_of_conductivity": 12}, "ground_state": {"method": "r²SCAN", "program": "dft", "energy_above_hull_meV_per_atom": 0, "magnetic_order": "antiferromagnetic"}, "notes_on_the_results": {"notes": ["The forces are those of the antiferromagnetic state that was calculated, at 0 K. Its spins then have less symmetry than the crystal, so the fit averages the force constants over their domains, and misses the harmonic forces by 1.9%. Heat that the spins carry is left out, and so is their scattering of phonons. That scattering would lower the lattice's part, above all where the spins are disordered. In our test at 300 K, MnF₂, MnO and MnTe, and NiO and Fe₂O₃ with a U, came out at 0.7 to 1.4 times their measured conductivities, but Cr₂O₃ at 3.4 times.", "The conductivity would be 31% higher without four-phonon scattering, and 1% lower in the relaxation-time approximation.", "Our own correction for the longest sound waves, which phono3py's mesh samples poorly, gives 9% of the conductivity.", "The grains' walls are taken to scatter every phonon. The conductivity in grains includes 0.33 W/(m K) of tunnelling, which was calculated again with the walls' scattering added to the modes' widths. The values by axis within one grain include tunnelling.", "Tunnelling isn't calculated again for the mean values without four-phonon scattering and with one isotope of each element, but is held at 0.33 W/(m K).", "By the fitted force constants, the lowest optical mode at Γ is 39 cm⁻¹, moving the atoms mostly perpendicular to c, with 39% of its kinetic energy on Te, 31% on Ru and 30% on O; and the lowest mode of the waves that double the cell, at A, is 24 cm⁻¹, moving the atoms mostly perpendicular to c, with 32% of its kinetic energy on Te, 26% on Ru, 25% on O and 17% on Ag. Under 40 cm⁻¹ the fit can be off by tens of cm⁻¹, and can hide a weak instability. A mode can be low because its atoms are heavy, so these shares needn't show which atom is held most loosely.", "A separate calculation of its harmonic spectrum, by frozen waves, found no imaginary mode at its own wavevectors.", "The remaining notes are on the crystal's structure and ground state.", "A non-collinear magnetic order, of which none was calculated, is likely to be lower.", "In its magnetic order, a distortion shifts atoms by up to 0.02 Å, which is averaged out in the structure that is given.", "The ground state's band edges weren't searched for again with spin–orbit coupling, so its gap with that may be too wide.", "Without a U, the gap in r²SCAN of a compound with moments on an open d shell can be several times too narrow."]}, "run_times": {"this_property": ["Drawing of randomly displaced supercells: 4 s on 4 vCPUs (AMD EPYC).", "r²SCAN single point, 42 runs (spin-polarised): from 98 s (108 atoms, 18 k-points) to 5.4 min (180 atoms, 12 k-points) on 16 vCPUs (AMD EPYC), summing to 2.9 h.", "r²SCAN single point, 2 runs (180 atoms, 32 k-points, spin-polarised): 7.7 to 13 min each on 32 vCPUs (Intel Xeon).", "phono3py and FourPhonon, phonon Boltzmann transport with three-phonon scattering and randomly sampled four-phonon processes, after a fit of force constants to given forces (18 atoms, 405 three-phonon q-points): 3.6 min on 16 vCPUs (AMD EPYC).", "Together these used 58 vCPU-hours."]}}